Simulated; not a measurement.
{"formula": "Ba2OSe", "space_group": "P4/nmm", "property": "lattice thermal conductivity", "of": {"temperature_K": 300}, "method": {"name": "the phonons' Boltzmann equation by relaxation times, with three-phonon and isotope scattering, and wave-like tunnelling between branches, on forces from r²SCAN+rVV10", "program": "The DFT code and phono3py 4.13, with our own scripts for the force constants", "known_error": "In our tests near 300 K, some in PBEsol, crystals that were too anharmonic for this method or had imaginary modes came out at 0.3 to 4 times the measured value."}, "notes": ["The crystal is taken as perfectly ordered, and any mixing of its elements on one kind of site, as in a solid solution, would usually lower the conductivity, and greatly if their masses differ widely.", "An element's sites are numbered in the order in which the structure lists them.", "Wavevectors q are in the reciprocal axes of the conventional cell.", "The remaining notes are on the crystal's structure and ground state.", "The gap in r²SCAN+rVV10 is typically 20 to 30% too narrow, by our tests."], "caution": "Some of these results are doubtful; see the notes after them.", "structure": {"origin_choice": 2, "cell": {"a": 4.903, "c": 9.677}, "sites": [["Ba", "2a", 0.75, 0.25, 0], ["Ba", "2c", 0.25, 0.25, 0.3445], ["O", "2c", 0.25, 0.25, 0.0948], ["Se", "2c", 0.25, 0.25, 0.6996]], "relaxed_in": "r²SCAN+rVV10", "starting_structure": "a calculated one from the Alexandria database"}, "values": {"conductivity_W_per_m_K": null}, "ground_state": {"method": "r²SCAN+rVV10", "program": "dft", "energy_above_hull_meV_per_atom": 29, "magnetic_order": "none"}, "notes_on_the_results": {"notes": ["The conductivity isn't settled, since the fitted force constants give imaginary phonons, among them a long sound wave of 7i cm⁻¹ at q = (1/11, 1/11, 0) (in the Brillouin zone of P4/nmm), moving the atoms mostly perpendicular to c, with 78% of its kinetic energy on Ba (42% on Ba1 and 36% on Ba2) and 19% on Se, which may be the fit's error or a real instability.", "With the imaginary modes simply left out, phono3py gives 1.9 W/(m K) at 300 K, as a mean over directions, with principal values from 1.7 to 2.0. That is by relaxation times and tunnelling, and without four-phonon scattering. It may be far off, and counts as no value. In our test in DFT, five real crystals with modes of up to 110i cm⁻¹ came out at 0.3 to 1.9 times their measured conductivities.", "Its harmonic spectrum, by frozen waves, leaves it unsettled whether any mode is imaginary. The lowest came out at 7i cm⁻¹ at q = (1/8, 1/8, 0)."]}, "run_times": {"this_property": ["Drawing of randomly displaced supercells: 1 s on 4 vCPUs (AMD EPYC).", "r²SCAN+rVV10 single point, 28 runs: from 14 s (24 atoms, 6 k-points) to 21 s (40 atoms, 3 k-points) on 4 vCPUs (AMD EPYC), summing to 8.8 min.", "r²SCAN+rVV10 single point, 66 runs: from 7 s (32 atoms, 6 k-points) to 17 s (40 atoms, 6 k-points) on 16 vCPUs, summing to 12 min.", "r²SCAN DFPT permittivity and Born charges with their ground state (8 atoms, 64 k-points, further k-points of its own for the field's response): 23 s on 4 vCPUs (AMD EPYC).", "phono3py, harmonic phonons, after a fit of force constants to given forces (8 atoms, 1,183 q-points): 12 s on 16 vCPUs (AMD EPYC).", "phono3py, phonon Boltzmann transport by relaxation times with three-phonon scattering, after a fit of force constants to given forces (8 atoms, 1,183 q-points): 64 s on 16 vCPUs (AMD EPYC).", "Together these used 4.2 vCPU-hours."]}}